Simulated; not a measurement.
{"title": "Al in place of Ga, by its depth in GaAs(001)-c(4×4)β, strained by −3.0% in its plane", "sort": "surface segregation", "process": "epitaxy on GaAs from the vapour, or its doping, pretreatment or contamination", "equation": "Al (deep) + Ga (shallow) → Al (shallow) + Ga (deep)", "surface": "GaAs(001)-c(4×4)β, strained by −3.0% in its plane: blocks of three As dimers on a whole layer of As. It is clean.", "series": [{"series": "surface segregation, as the strain changes (dopant: Al; its sublattice: cation sites; crystal: GaAs; face: (001)-c(4×4)β; cover: none)", "what_changes": "the strain", "here": "strained by −3.0% in its plane"}, {"series": "surface segregation, as the dopant changes (its sublattice: cation sites; crystal: GaAs; face: (001)-c(4×4)β; cover: none; strain: strained by −3.0% in its plane)", "what_changes": "the dopant", "here": "Al"}, {"series": "surface segregation, as the face changes (dopant: Al; its sublattice: cation sites; crystal: GaAs; cover: none; strain: strained by −3.0% in its plane)", "what_changes": "the face", "here": "(001)-c(4×4)β"}], "method": {"slab": "The slab has 14 atomic layers, and was built, before its strain, at the bulk's r²SCAN+rVV10 lattice constants. Its lowest two layers are held, as is the underside's ending of H on three dangling bonds in four. The top's reconstruction and cover were chosen, and weren't tested against others. The dopant was relaxed from the lattice's sites. No other form, such as an interstitial, was searched for. For this record DFT relaxed all but the 28 held atoms of the slab's 122 (AlGa₄₇As₆₂H₁₂), in a periodic cell of 10.96 by 10.96 Å at 90° (1.20 nm²) that is 32.5 Å high.", "dft": "Plane-wave PAW DFT in our DFT code, with a cutoff of 510 eV (around which the plane waves fade out), a 2×2 mesh of k-points shifted from Γ by 0.5 and 0.5 of a step, Gaussian smearing of 0.02 eV and a dipole correction. Structures were converged on r²SCAN+rVV10's own forces, to 0.03 eV/Å unless a doubt says otherwise, by our optimiser, in which a learned potential only chooses the next point. Each energy is then a single point with a search for lower electronic states, magnetic ones included. The values in HSE06-D3(BJ), rev-vdW-DF2 and RPBE are such single points on r²SCAN+rVV10's structures, and not those methods' own minima or saddles. RPBE has no dispersion term, so can put a state that dispersion binds, as it does a large adsorbed molecule, far too high.", "search": "Each slab was relaxed by DFT from the built lattice, with no search for rebuilt forms, so a lower form may exist."}, "known_errors": ["This sort of step missed our check against measurements. Against 6 measured segregation enthalpies on Si(001) and Ge(001), r²SCAN+rVV10 was off by 0.29 eV on average (53% of their mean size), and too low in 4. On the same structures the error was 0.30 eV (53%) in HSE06-D3(BJ), 0.26 eV (47%) in rev-vdW-DF2, 0.28 eV (51%) in RPBE. Of 9 differences over 0.3 eV between those cases, r²SCAN+rVV10 had the right sign in 8, and was off by 0.39 eV (72%) on average. The references are all one laboratory's, from growth that may not have reached equilibrium, and no compound was checked.", "On our structures, mostly of non-metals, VASP's single points repeated 133 of r²SCAN+rVV10's barriers to 0.008 eV on average (1% of their mean size), and 159 reaction energies to 0.012 eV (1%). A finer k-mesh moved such values by under 0.01 eV on average (under 1%), and by 0.17 eV at most.", "Segregation energies can depend more on the k-mesh than that average, where the dopant gives a carrier. A dopant can also give its carrier to the surface's own states, and its energy then needn't have levelled off by the deep reference's layer.", "Energies are electronic ones, extrapolated to no smearing, with no zero-point, thermal or entropy terms and no spin–orbit coupling. They hold for this slab and coverage, and the slab's size wasn't varied for this case."], "values": [{"quantity": "segregation energy to the third atomic layer", "definition": "The neutral slab's energy with the Al atom there, less that with it in the ninth atomic layer, so it's negative where the shallower site is favoured. There is one Al atom to 120 Å² of the face, so neither state is the dilute bulk's. Where a layer has several such sites, the lowest counts.", "eV": {"r²SCAN+rVV10": 0.02, "HSE06-D3(BJ)": 0.01, "rev-vdW-DF2": 0.05, "RPBE": 0.06}, "agreement": "The slab's 3 methods with dispersion agree on the sign, and span 0.04 eV."}, {"quantity": "segregation energy to the fifth atomic layer", "definition": "As for the value before, at this site.", "eV": {"r²SCAN+rVV10": -0.01, "HSE06-D3(BJ)": -0.01, "rev-vdW-DF2": 0.0, "RPBE": 0.0}, "agreement": "The slab's 3 methods with dispersion span 0.01 eV."}, {"quantity": "segregation energy to the seventh atomic layer", "definition": "As for the value before, at this site.", "eV": {"r²SCAN+rVV10": 0.0, "HSE06-D3(BJ)": 0.0, "rev-vdW-DF2": 0.0, "RPBE": 0.0}, "agreement": "The slab's 3 methods with dispersion span 0.00 eV."}], "states": {"about": "All of these are r²SCAN+rVV10's, unless a key names another method. An atom's number is its place in the cell, and a bonded neighbour is any atom within about 1.3 times the sum of the covalent radii, which at a saddle can be a mere contact. Bader's charges are left out where their basins were doubtful, and on a slab with covalent bonds between like atoms, where their signs can mislead. Löwdin's are on another scale, and are too positive by the electrons that their orbitals miss, as their mean shows. A slab's gap and edges are those of the whole thin slab at its k-points, surface states and underside included, so they aren't the material's own. Those points omit Γ, so they can overstate even the slab's gap, and serve only to compare states. The dipole is the whole cell's, and is positive where its positive end is on top.", "each": [{"state": "Al in the third atomic layer", "formula": "AlGa₄₇As₆₂H₁₂", "forms_relaxed_by_dft": 3, "bonded_neighbours_Å": {"Al18": "As24 2.43, As7 2.43, As25 2.46, As10 2.53"}, "loewdin_charges_e": {"Al18": 0.33, "mean of all atoms": 0.03}, "gap_eV": {"r²SCAN+rVV10": 1.17, "HSE06-D3(BJ)": 1.58}, "band_edges_from_the_vacuum_eV": {"r²SCAN+rVV10": {"highest_filled": -5.12, "lowest_empty": -3.95}, "HSE06-D3(BJ)": {"highest_filled": -5.31, "lowest_empty": -3.73}}, "dipole_e_Å": -0.39, "positions_Å": "As7 3.92 1.29 24.65; As10 6.86 4.16 24.23; Al18 5.33 2.51 23.08; As24 6.79 1.32 21.54; As25 4.03 4.02 21.64"}, {"state": "Al in the fifth atomic layer", "formula": "AlGa₄₇As₆₂H₁₂", "forms_relaxed_by_dft": 3, "bonded_neighbours_Å": {"Al36": "As28 2.40, As42 2.42, As43 2.42, As25 2.46"}, "loewdin_charges_e": {"Al36": 0.36, "mean of all atoms": 0.03}, "gap_eV": {"r²SCAN+rVV10": 1.18, "HSE06-D3(BJ)": 1.59}, "band_edges_from_the_vacuum_eV": {"r²SCAN+rVV10": {"highest_filled": -5.13, "lowest_empty": -3.95}, "HSE06-D3(BJ)": {"highest_filled": -5.32, "lowest_empty": -3.72}}, "dipole_e_Å": -0.39, "positions_Å": "As25 4.03 4.03 21.65; As28 6.79 6.79 21.28; Al36 5.34 5.34 20.04; As42 6.77 4.02 18.60; As43 4.03 6.77 18.59"}, {"state": "Al in the seventh atomic layer", "formula": "AlGa₄₇As₆₂H₁₂", "forms_relaxed_by_dft": 3, "bonded_neighbours_Å": {"Al52": "As60 2.42, As58 2.43, As42 2.43, As44 2.43"}, "loewdin_charges_e": {"Al52": 0.36, "mean of all atoms": 0.03}, "gap_eV": {"r²SCAN+rVV10": 1.18, "HSE06-D3(BJ)": 1.59}, "band_edges_from_the_vacuum_eV": {"r²SCAN+rVV10": {"highest_filled": -5.13, "lowest_empty": -3.95}, "HSE06-D3(BJ)": {"highest_filled": -5.32, "lowest_empty": -3.73}}, "dipole_e_Å": -0.4, "positions_Å": "As42 6.77 4.02 18.61; As44 9.56 6.81 18.60; Al52 8.15 5.43 17.19; As58 9.53 4.06 15.73; As60 6.80 6.79 15.71"}, {"state": "Al in the ninth atomic layer", "formula": "AlGa₄₇As₆₂H₁₂", "forms_relaxed_by_dft": 3, "bonded_neighbours_Å": {"Al68": "As57 2.42, As74 2.42, As75 2.42, As60 2.42"}, "loewdin_charges_e": {"Al68": 0.36, "mean of all atoms": 0.03}, "gap_eV": {"r²SCAN+rVV10": 1.19, "HSE06-D3(BJ)": 1.6}, "band_edges_from_the_vacuum_eV": {"r²SCAN+rVV10": {"highest_filled": -5.14, "lowest_empty": -3.95}, "HSE06-D3(BJ)": {"highest_filled": -5.33, "lowest_empty": -3.73}}, "dipole_e_Å": -0.4, "positions_Å": "As57 4.05 4.06 15.69; As60 6.80 6.79 15.72; Al68 5.42 5.44 14.25; As74 6.78 4.04 12.83; As75 4.07 6.81 12.78"}]}, "run_times": ["r²SCAN+rVV10 relaxation in our DFT code, with the learned potential PET-MAD choosing the steps, 12 runs (122 atoms): 128 to 437 s each on 16 vCPUs (AMD EPYC, Intel Xeon).", "r²SCAN+rVV10 single point in our DFT code, with a search for lower electronic states, 12 runs (122 atoms): 222 to 1,229 s each on 16 vCPUs (AMD EPYC, Intel Xeon, Intel Xeon 6975P-C).", "rev-vdW-DF2 single point in our DFT code, with a search for lower electronic states, 4 runs (122 atoms): 435 to 557 s each on 16 vCPUs (AMD EPYC 9755, Intel Xeon).", "RPBE single point in our DFT code, with a search for lower electronic states, 4 runs (122 atoms): 310 to 542 s each on 16 vCPUs (AMD EPYC, AMD EPYC 9755, Intel Xeon).", "HSE06-D3(BJ) single point in our DFT code, with a search for lower electronic states, 4 runs (122 atoms): 896 to 2,439 s each on 32 vCPUs (AMD EPYC, Intel Xeon)."]}